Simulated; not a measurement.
{"formula": "W3MoTe6Se2", "space_group": "P3m1", "property": "Seebeck coefficient against doping and temperature", "of": {"carriers": "holes"}, "method": {"name": "Boltzmann equation at a constant relaxation time, on HSE06's bands with spin–orbit coupling, as our own script fitted them to its levels and r²SCAN's", "program": "The DFT code and BoltzTraP2 26.3.1", "known_error": "In our tests on 16 doped crystals with gaps under 1 eV in r²SCAN, it missed 66 measured coefficients by 20 μV/K in the median, and nine in ten by under 70. Our checks add no k-points between the lines that a note describes, so a value can occasionally be off by several times what they show, above all where many bands cross near an edge, as in a supercell."}, "notes": ["The undoped values hang on the gap, and the coefficient above all on the assumption that electrons and holes have the same relaxation time. At 300 K they hold only for a perfect crystal, since a real one's defects can outnumber so few carriers.", "Each mass is that of one parabolic band with as many holes and the same conductivity or Seebeck coefficient. Those are of the holes alone, and count the undoped crystal's own among them.", "While one sign of carrier conducts, the coefficient depends on how the relaxation time changes with energy, and not on its length. The second set of values has scattering in proportion to the density of states, which in doped crystals missed measurements by more, nearly always falling short, and sometimes had the wrong sign.", "Doping only moves the Fermi level in the static crystal's bands, which is crude at 10²¹ per cm³. Phonon drag and polarons are left out, and whether the crystal can be so doped or so heated isn't calculated.", "The remaining notes are on the crystal's structure and ground state.", "The ground state's two gaps alone don't show whether spin–orbit coupling has inverted the bands.", "With spin–orbit coupling a gap in r²SCAN+rVV10 is usually too narrow, unless the bands are inverted, so it needn't be nearer the real one than the gap without."], "caution": "Some of these results are doubtful; see the notes after them.", "structure": {"cell": {"a": 3.474, "c": 27.931}, "sites": [["W", "1a", 0, 0, 0], ["W", "1a", 0, 0, 0.4999], ["W", "1b", "1/3", "2/3", 0.7432], ["Mo", "1b", "1/3", "2/3", 0.2566], ["Te", "1a", 0, 0, 0.1914], ["Te", "1a", 0, 0, 0.3217], ["Te", "1a", 0, 0, 0.6779], ["Te", "1a", 0, 0, 0.8086], ["Te", "1b", "1/3", "2/3", 0.0654], ["Te", "1b", "1/3", "2/3", 0.9346], ["Se", "1b", "1/3", "2/3", 0.4423], ["Se", "1b", "1/3", "2/3", 0.5575]], "relaxed_in": "r²SCAN+rVV10", "starting_structure": "a calculated one from the Alexandria database"}, "values": {"net_doping_per_cm3": [1e+18, 1e+19, 1e+20, 1e+21], "seebeck_coefficient_microvolt_per_K": {"300 K": [443, 250, 69, 24], "600 K": [9, 261, 122, 50], "900 K": [-57, 57, 162, 81]}, "seebeck_coefficient_with_scattering_by_density_of_states_microvolt_per_K": {"300 K": [426, 236, 52, -22], "600 K": [-82, 215, 92, -48], "900 K": [-123, -31, 109, -39]}, "seebeck_coefficient_by_axis_microvolt_per_K": {"a": {"300 K": [443, 250, 69, 24], "600 K": [9, 261, 122, 49], "900 K": [-58, 57, 162, 80]}, "c": {"300 K": [null, null, null, null], "600 K": [null, null, null, null], "900 K": [null, null, null, null]}}, "conductivity_over_relaxation_time_1e18_per_ohm_m_s": {"300 K": [0.052, 0.51, 4.4, 16], "600 K": [0.23, 0.48, 3.8, 16], "900 K": [0.9, 0.91, 3.3, 15]}, "conductivity_over_relaxation_time_by_axis_1e18_per_ohm_m_s": {"a": {"300 K": [0.078, 0.77, 6.6, 24], "600 K": [0.34, 0.72, 5.8, 23], "900 K": [1.4, 1.4, 4.9, 22]}, "c": {"300 K": [null, null, null, null], "600 K": [null, null, null, null], "900 K": [null, null, null, null]}}, "undoped_seebeck_coefficient_microvolt_per_K": {"300 K": -110, "600 K": -71, "900 K": -70}, "undoped_seebeck_coefficient_with_scattering_by_density_of_states_microvolt_per_K": {"300 K": -279, "600 K": -147, "900 K": -132}, "undoped_seebeck_coefficient_by_axis_microvolt_per_K": {"a": {"300 K": -110, "600 K": -71, "900 K": -70}, "c": {"300 K": null, "600 K": null, "900 K": null}}, "undoped_conductivity_over_relaxation_time_1e18_per_ohm_m_s": {"300 K": 0.0058, "600 K": 0.23, "900 K": 0.91}, "undoped_conductivity_over_relaxation_time_by_axis_1e18_per_ohm_m_s": {"a": {"300 K": 0.0087, "600 K": 0.35, "900 K": 1.4}, "c": {"300 K": null, "600 K": null, "900 K": null}}, "undoped_carriers_of_each_sign_per_cm3": {"300 K": 4.5e+16, "600 K": 2.1e+18, "900 K": 9.5e+18}, "fermi_level_below_the_valence_band_top_eV": {"300 K": [-0.08, -0.02, 0.09, 0.4], "600 K": [-0.15, -0.08, 0.07, 0.38], "900 K": [-0.17, -0.13, 0.04, 0.35]}, "conductivity_mass_in_electron_masses": {"300 K": [0.54, 0.55, 0.65, 1.7], "600 K": [0.64, 0.64, 0.73, 1.8], "900 K": [0.78, 0.79, 0.88, 1.9]}, "seebeck_mass_in_electron_masses": {"300 K": [0.7, 0.68, 0.51, 0.8], "600 K": [null, 0.56, 0.5, 0.84], "900 K": [0.55, 0.55, 0.54, 0.95]}, "highest_power_factor_over_relaxation_time_1e10_W_per_m_K2_s": {"300 K": 3.7, "600 K": 6.4, "900 K": 9.9}, "doping_at_that_power_factor_per_cm3": {"300 K": 3e+19, "600 K": 5e+19, "900 K": 1e+21}, "seebeck_coefficient_at_that_power_factor_microvolt_per_K": {"300 K": 172, "600 K": 169, "900 K": 81}, "with_a_coefficient_of_at_least_100_microvolt_per_K": {"highest_power_factor_over_relaxation_time_1e10_W_per_m_K2_s": {"900 K": 8.8}, "doping_at_that_power_factor_per_cm3": {"900 K": 1e+20}, "seebeck_coefficient_at_that_power_factor_microvolt_per_K": {"900 K": 145}}, "gap_of_these_bands_eV": 0.3}, "ground_state": {"method": "r²SCAN+rVV10", "program": "dft", "energy_above_hull_meV_per_atom": 42, "magnetic_order": "none"}, "notes_on_the_results": {"notes": ["The bands are r²SCAN's, corrected by a fit to HSE06's own levels at 35 k-points. Near the edges the fit misses a point that is left out of it by about 6 meV, on average.", "The bands have a gap of 0.30 eV, against a gap of 0.15 eV in r²SCAN with spin–orbit coupling. HSE06 was made self-consistent on a thin k-mesh, which can widen a narrow gap by about 0.05 eV.", "The sums count the calculated bands' states within 1.2 eV of the band edges, with BoltzTraP2's limit on the Fermi function's argument (fd._FD_XMAX) set to 60. For the second set, our script finds the mean squared velocity at each energy in bins of 0.005 meV, on up to eight randomly shifted k-meshes.", "BoltzTraP2 interpolated the bands from 375 k-points that symmetry leaves distinct, and misses further points near the edges by about 1 meV. The crystal's lattice planes lie up to 27.9 Å apart, so each k-point near a band edge was put on a line of 16 across the zone, at right angles to those planes. As a check, the sums were repeated with lines of half as many, and with a Fourier series that is smoother from one line to the next, each time with other random shifts. That changes the given tables of Seebeck coefficients and conductivities by 4% or less, with a coefficient's size taken as at least 86 μV/K and at most 500. Any that it changes by over 5%, or doesn't give, is null, as is an axis's coefficient wherever its conductivity is. So is any mass or power factor that rests on one, or itself changes by over 10%, or whose best doping isn't settled. The values along an axis are null wherever it conducts under 2% as well as the best, since the fit's errors of a few meV can exceed the bands' own dispersion along it. A Seebeck mass is also null where the coefficient is under 10 μV/K in size.", "The undoped crystal's own electrons and holes change the coefficient by 10 μV/K or more up to 10¹⁹ per cm³ at 600 K and up to 10¹⁹ at 900 K, and the second set's often at heavier doping and lower temperature too. Those values, of which some even have their sign reversed, hang on the gap, and on giving electrons and holes the same relaxation time.", "The values without an axis are for grains of all orientations side by side. It can conduct under 5% as well along c as it does at best, so the coefficient there is of little use, and a few carriers of the other sign can set it.", "The highest power factor is sought among the dopings of 10¹⁷ to 10²¹ per cm³ that give the coefficient the carriers' own sign, and leave the Fermi level within 0.5 eV of the gap. At 900 K it is still rising at one of those limits. At 900 K its coefficient is under 100 μV/K in size, so the carriers' own conduction of heat would leave a poor thermoelectric.", "The remaining notes are on the crystal's structure and ground state.", "In r²SCAN+rVV10, a gap as narrow as this crystal's is often half the real one, or less."]}, "run_times": {"this_property": ["r²SCAN single point, 2 runs (12 atoms): 12 s (49 k-points) and 19 s (144 k-points) on 4 vCPUs (AMD EPYC).", "r²SCAN single point with band energies (12 atoms, 144 k-points, bands at 61 k-points): 18 s on 16 vCPUs (AMD EPYC).", "r²SCAN single point with band energies (12 atoms, 144 k-points, bands at 5 k-points): 24 s on 4 vCPUs (AMD EPYC).", "r²SCAN+SOC single point with band energies, 5 runs (12 atoms, 144 k-points): from 49 s (bands at 19 k-points) to 75 s (bands at 42 k-points) on 16 vCPUs (Intel Xeon), summing to 4.9 min.", "Gaussian-process model of a hybrid's correction to the bands, 3 runs: 1 s each on 4 vCPUs (AMD EPYC), summing to 3 s.", "HSE06+SOC single point with band energies, 5 runs (12 atoms, 25 k-points, bands at 6 k-points, light settings): 3.6 to 5.0 min each on 32 vCPUs (Intel Xeon), summing to 22 min.", "r²SCAN+SOC single point with band energies, 4 runs (12 atoms, 144 k-points): from 2.9 min (bands at 78 k-points) to 4.1 min (bands at 79 k-points) on 16 vCPUs (Intel Xeon), summing to 14 min.", "BoltzTraP2, band interpolation and Boltzmann transport, 3 runs (12 atoms, 20 bands): from 36 s (195 irreducible k-points) to 1.8 min (375 irreducible k-points) on 4 vCPUs (AMD EPYC), summing to 3.6 min.", "Together these used 17 vCPU-hours."]}}